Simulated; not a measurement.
{"formula": "PtSe2", "space_group": "R-3m", "property": "relaxed structure and formation energy", "method": {"name": "r²SCAN+rVV10", "program": "dft", "known_error": "On layered crystals in our tests, it missed measured formation enthalpies by 0.08 eV per atom and volumes by 1.9% on average. Its competing phases and elements may have used one too. Put on one zero, their energies agreed within 0.13 meV per atom in nine of ten, but about one magnetic run in fifty ended in another state."}, "notes": ["A learned potential took the relaxation's first steps, and DFT finished it. No distortion of lower symmetry was looked for, except any that an order of spins or orbitals brings, so the crystal may be unstable against one.", "The values with spin–orbit coupling rest on a further run, with no atom moved. All the others leave it out.", "The hull is built from a list of measured and predicted phases of these elements, in the same method. Most of those were relaxed by a learned potential and then loosely by DFT, which in a few left the potential's cell as it was.", "In our tests the cohesive energies of 22 transition metals missed by 0.4 eV per atom on average, and a compound carries its elements' errors in proportion.", "A label such as Se1 counts that element's sites, in the structure's order.", "The formation energy is relative to fcc Pt and trigonal Se."], "caution": "Some of these results are doubtful; see the notes after them.", "structure": {"cell": {"a": 3.708, "c": 33.216}, "sites": [["Pt", "6c", 0, 0, 0.0804], ["Se", "6c", 0, 0, 0.2132], ["Se", "6c", 0, 0, 0.3745]], "relaxed_in": "r²SCAN+rVV10", "before_relaxation": {"source": "a calculated one from the Open Quantum Materials Database", "space_group": "R-3m", "cell": {"a": 3.734, "c": 34.057}, "sites": [["Pt", "6c", 0, 0, 0.083], ["Se", "6c", 0, 0, 0.2115], ["Se", "6c", 0, 0, 0.3777]]}}, "values": {"formation_energy_eV_per_atom": -0.438, "energy_above_hull_meV_per_atom": 5, "cohesive_energy_eV_per_atom": 4.28, "band_gap_eV": 0.18, "gap_is_direct": false, "least_direct_gap_eV": 0.69, "density_g_per_cm3": 8.89, "volume_Å3_per_atom": 21.97, "magnetic_order": "none", "formation_energy_with_spin_orbit_eV_per_atom": -0.43, "band_gap_with_spin_orbit_eV": 0.18, "least_direct_gap_with_spin_orbit_eV": 0.68, "dimensions_of_bonding": 2, "is_polar": false, "nearest_neighbours_Å": {"Pt–Se": 2.51}, "neighbours": {"Pt": "6 Se (3 at 2.51 and 3 at 2.52 Å) [PtSe₆ octahedron, angles 85 to 95°]", "Se1": "3 Pt at 2.52 Å", "Se2": "3 Pt at 2.51 Å"}, "shortest_distances_of_other_pairs_Å": {"Pt–Pt": 3.71}, "lowest_mixture_of_other_formulas": [{"formula": "Pt2Se3", "space_group": "R-3m", "share_of_atoms": 0.833, "formation_energy_eV_per_atom": -0.404, "structure_is_by_analogy": true}, {"formula": "Se", "share_of_atoms": 0.167}], "energy_above_that_mixture_meV_per_atom": -101}, "measured": ["Measured on PtSe2 (1T, P-3m1): band gap 0.62 eV (film, bilayer, scanning tunneling spectroscopy).", "Measured on PtSe2 (P-3m1): density 9.53 g/cm³.", "Measured on PtSe2 (P-3m1): volume 20.18 Å³/atom (diffraction)."], "notes_on_the_results": {"notes": ["With a gap as narrow as this crystal's, r²SCAN+rVV10 can put the wrong valley lowest, as it does in Ge.", "Through its 6 Se, Pt shares edges with 6 Pt.", "The strongest bonds, judged by their lengths, form layers, and the shortest contact between those is Se–Se at 3.47 Å.", "The crystal lies 5 meV per atom above another structure of this formula, a measured one (COD 1539198) in space group P-3m1. That structure has a formation energy of −0.443 eV per atom and 21.1 Å³ per atom, and is listed with 3 atoms in its primitive cell. On its own mesh of k-points, that structure's gap is zero in r²SCAN+rVV10.", "No moments survive from a start with parallel spins.", "The band gap is indirect, from Γ to a point near k = (0, 0.27, 1.13). The least direct gap lies at a point near k = (0, 0.24, 1.3). Here k is in the reciprocal axes of the conventional cell.", "In r²SCAN+rVV10, a gap as narrow as this crystal's is often half the real one, or less."]}, "run_times": {"relaxation_and_ground_state": ["The learned potential PET-MAD, first guess at the structure, which DFT may not use (6 atoms): 15 s on 4 vCPUs (AMD EPYC).", "r²SCAN+rVV10 single point, 5 runs (6 atoms): from 4 s (100 k-points, light settings) to 7 s (392 k-points) on 4 vCPUs (AMD EPYC), summing to 26 s.", "r²SCAN+rVV10 relaxation (6 atoms, 128 k-points, 7 steps): 9 s on 4 vCPUs (AMD EPYC).", "r²SCAN+rVV10 relaxation (6 atoms, 432 k-points, 6 steps): 11 s on 16 vCPUs (AMD EPYC).", "r²SCAN+rVV10 single point with band energies, 4 runs (6 atoms, 196 k-points): from 5 s (bands at 19 k-points) to 12 s (bands at 111 k-points) on 4 vCPUs (AMD EPYC), summing to 28 s.", "r²SCAN+rVV10+SOC single point with band energies (6 atoms, 100 k-points, bands at 12 k-points): 9 s on 4 vCPUs (AMD EPYC).", "Together these used 8.7 vCPU-minutes."]}}